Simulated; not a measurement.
{"step": "NH2* + NH* → NH3* + N*", "face": "Ir(100)", "about": "Part of a network of reactions for the thermal atomic layer deposition of Ir on itself. The slab was cut from the crystal at rev-vdW-DF2's lattice (a = 3.859 Å), and is 7.7 Å thick, with its lowest 60% of atoms held. In rev-vdW-DF2 its surface energy is 22% above that of the lowest face that was tried, (111). In rev-vdW-DF2's tests of this slab with Cl, CO and an adatom, a finer k-mesh than the energies' moved an energy of adsorption by up to 0.009 eV (0.5%), a wider cell (where the site was the same) by 0.02 eV (0.9%), and more held layers by 0.06 eV (3.3%), where the percentages are of those energies' mean size. This face is as it was cut. A real clean Ir(100) takes on a denser, nearly hexagonal top layer, which many adsorbates undo, and which wasn't calculated.", "method": "Plane-wave PAW DFT in our DFT code. rev-vdW-DF2 made the structures and vibrations, from starts that learned potentials proposed, and r²SCAN+rVV10, optB88-vdW and RPBE are single points on those structures. optB88-vdW is close kin to rev-vdW-DF2, so their agreement shows little, and RPBE has no dispersion, so it binds large fragments too weakly. A star marks what is adsorbed. Each fragment is alone in its cell on a clean face, where a film that grows is crowded and rough. Energies are electronic, with no zero-point energy unless they say so. The slab is Ir80, with its lowest 48 atoms held, in a cell of 1.19 nm² by 22.5 Å, with a dipole correction. Its k-mesh is 2×2 shifted for structures and 3×3 shifted for energies, which are extrapolated from a Gaussian smearing of 0.2 eV. Each energy had a search for lower electronic states. rev-vdW-DF2's also tested for a magnet, and the other methods have spin only where it found one. Wavenumbers are with the slab held still, so by the reduced mass the stretch of a bond to one of its atoms is too low, by up to about half where that atom is much the lighter. Reactants and products are each at their lowest found, and apart, from runs that aren't among those timed here. Atoms count as bonded within 1.22 times the sum of their covalent radii plus 0.1 Å, and hollows of different stacking aren't told apart.", "search": "The learned potential PET-MAD began 18 scans and 40 guesses with the bonds half made, and refined the lowest, which it also tried at 24 other places. Another learned potential climbed from 32 copies of the lowest tops. DFT tried 1 of the lowest paths, and a lower one may exist. Moves between sites and conformers are taken to be faster than the step. One calculator jumped between all these structures, which is the likely cause of any warning on its trajectory's energy.", "known_errors": ["Against 15 barriers of small molecules on Ru, Rh, Ir and NiAl, derived from measurements (three are those of functionals that match molecular beams, one of them RPBE), the mean absolute error was 0.41 eV (46% of the mean size) in rev-vdW-DF2, 0.50 (55%) in r²SCAN+rVV10, 0.35 (39%) in optB88-vdW and 0.16 (18%) in RPBE. On average rev-vdW-DF2 put the 7 from the gas 0.56 eV (77%) too low, the 5 splittings on the surface 0.29 eV (31%) too low and the 3 recombinations 0.28 eV (22%) too high. In rev-vdW-DF2, 29 differences between them of over 0.2 eV (0.87 on average) were 58% off, and 86% had the right sign. So rev-vdW-DF2 missed our pass mark (0.2 eV and 25%, with differences under 50% off and 85% right in sign). RPBE met it. Trends between faces are barely tested. No measured case had a halogen, a precursor or a large ligand, or was on Mo or a silicide.", "A random 162 steps were searched again on PET-MAD alone, about three times as hard and from another seed. In rev-vdW-DF2 its top was over 0.1 eV lower (about 14% of a typical barrier) in 24, and that much higher in 11. Only 10 of the lower ones were converged saddles that lead to the products, and those were at most 0.5 eV lower.", "As a test of the program alone, VASP made r²SCAN+rVV10 single points on the same structures for 1099 steps of smaller fragments without spin. Its barriers differed from our DFT code's by a mean 0.004 eV (0.6% of their mean size), and by at most 0.03."], "outcome": "The top is a saddle that was converged on DFT's forces, with a negative curvature along its mode. DFT relaxations from its two sides gave the structures before and after it. Those could stop at 0.05 eV/Å, so either may be a shelf and no true minimum.", "top_above_the_reactants_eV": {"rev-vdW-DF2": 1.34, "r²SCAN+rVV10": 1.49, "optB88-vdW": 1.29, "RPBE": 1.19, "range": "0.30 eV, 23% of their mean size (0.20 eV without RPBE)"}, "reaction_energy_eV": {"rev-vdW-DF2": 0.62, "r²SCAN+rVV10": 0.72, "optB88-vdW": 0.61, "RPBE": 0.44, "range": "0.28 eV, 47% of their mean size (0.11 eV without RPBE)", "signs": "agree"}, "rates": {"about": "By transition-state theory, at kT/h over the highest in free energy of the top and the two sides, with no tunnelling, diffusion or count of equivalent paths. Where two fragments meet, a constant is per site, and is to be multiplied by both coverages. The adsorbate's atoms vibrate harmonically on a rigid slab, with imaginary modes and those under 50 cm⁻¹ raised to that, which understates the entropy of what is loosely bound.", "°C": [200, 300, 400], "forward": {"rev-vdW-DF2_zero_point_change_to_the_top_eV": -0.13, "rev-vdW-DF2_prefactor_over_the_top_at_300_°C_per_s": "9.6e+12", "log10_rate_constant_per_s": {"rev-vdW-DF2": [0.1, 2.4, 4.0], "r²SCAN+rVV10": [-1.5, 1.1, 2.9], "optB88-vdW": [0.6, 2.8, 4.4], "RPBE": [1.7, 3.7, 5.1], "range": [3.2, 2.6, 2.2], "range_without_RPBE": [2.1, 1.7, 1.5]}}, "backward": {"rev-vdW-DF2_zero_point_change_to_the_top_eV": -0.11, "rev-vdW-DF2_prefactor_over_the_top_at_300_°C_per_s": "2.5e+11", "log10_rate_constant_per_s": {"rev-vdW-DF2": [5.0, 6.1, 6.8], "r²SCAN+rVV10": [4.5, 5.6, 6.5], "optB88-vdW": [5.4, 6.4, 7.1], "RPBE": [4.7, 5.8, 6.6], "range": [0.9, 0.8, 0.6], "range_without_RPBE": [0.9, 0.8, 0.6]}}}, "in_rev-vdW-DF2": {"apart": {"NH2*": "N to 2 Ir", "NH*": "N to 4 Ir", "NH3*": "N to 1 Ir", "N*": "N to 4 Ir"}, "along_the_path": {"before": {"eV_against_the_top_on_the_structures_mesh": -0.11, "parting_N4–H5_Å": 1.03, "forming_N1–H5_Å": 2.5, "bonded": "N to 1 Ir; N to 2 Ir"}, "top": {"eV_against_the_top_on_the_structures_mesh": 0.0, "parting_N4–H5_Å": 1.16, "forming_N1–H5_Å": 1.5, "bonded": "N to 1 Ir; N to 2 Ir"}, "after": {"eV_against_the_top_on_the_structures_mesh": -0.74, "parting_N4–H5_Å": 2.28, "forming_N1–H5_Å": 1.03, "bonded": "N to 1 Ir; N to 2 Ir"}}, "at_the_top": {"bonds_to_the_slab_Å": {"N1–Ir(s)": [2.05], "N4–Ir(s)": [1.91, 1.91]}, "own_bonds_Å": {"N1–H2": 1.03, "N1–H3": 1.02, "N4–H5": 1.16}, "bader_charge_e": -0.64, "bader_charges_e": {"N1": -1.0, "H2": 0.37, "H3": 0.37, "N4": -0.85, "H5": 0.47}, "work_function_eV": {"clean": 5.81, "with_it": 5.32}, "d_band_centre_of_the_bonded_atoms_when_clean_eV": -2.02, "largest_move_of_a_slab_atom_Å": 0.17, "wavenumbers_cm-1": "692i 135 199 384 484 512 561 741 772 809 1237 1479 1556 3336 3435", "structure_Å": "N1 0.00 0.00 2.10; H2 0.13 -0.87 2.63; H3 -0.78 0.52 2.51; N4 2.26 0.97 1.37; H5 1.32 0.71 2.00; Ir(s) -0.27 -0.39 0.10; Ir(s) 2.56 -0.43 0.11; Ir(s) 2.50 2.42 0.15"}}, "run_times": ["a search for a fragment's poses with the learned potential PET-MAD (83 atoms): 118 s on 16 vCPUs (AMD EPYC).", "a search for a step's saddles with the learned potential PET-MAD (85 atoms): 1,971 s on 16 vCPUs (AMD EPYC 9755).", "rev-vdW-DF2 search for a saddle and its ends in our DFT code, with the learned potential PET-MAD choosing the steps (85 atoms): 908 s on 16 vCPUs (AMD EPYC 9755).", "rev-vdW-DF2 relaxation of a slab in our DFT code (80 atoms): 58 s on 16 vCPUs (Intel Xeon).", "rev-vdW-DF2 single point on a slab in our DFT code, with a search for lower electronic states, 3 runs (80 to 85 atoms): 42 to 738 s each on 16 vCPUs (AMD EPYC, AMD EPYC 9755).", "r²SCAN+rVV10 single point on a slab in our DFT code, with a search for lower electronic states, 2 runs (80 to 85 atoms): 184 to 494 s each on 16 vCPUs (AMD EPYC, AMD EPYC 9755).", "optB88-vdW single point on a slab in our DFT code, with a search for lower electronic states, 2 runs (80 to 85 atoms): 99 to 120 s each on 16 vCPUs (AMD EPYC 9755, Intel Xeon).", "RPBE single point on a slab in our DFT code, with a search for lower electronic states, 2 runs (80 to 85 atoms): 84 to 94 s each on 16 vCPUs (AMD EPYC 9755, Intel Xeon).", "searches for saddles and their ends with a learned potential, and not DFT (85 atoms): 25 s on one shared H100.", "rev-vdW-DF2 force constants of an adsorbate by finite differences in our DFT code (85 atoms): 1,337 s on 16 vCPUs (AMD EPYC 9755)."]}